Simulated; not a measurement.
{"formula": "Ba5Bi2O10", "space_group": "Cc", "property": "point defect", "of": {"defect": "Cl on O's site", "site": ["O", "4a", 0.4463, 0.4184, 0.3729]}, "method": {"name": "r²SCAN supercell at one k-point, searched from several starting structures in PBEsol, relaxed in VASP, given its energies by single points in our DFT code, corrected for its size, and set against HSE06's band edges", "program": "VASP 6.6.1 for the supercells' structures, with our DFT code for their energies, our DFT code for the band edges and the permittivity, and pydefect 0.10.1 for the correction", "known_error": "Twenty donors' levels were 0.15 eV from measured ones on average, but the seven deeper than 0.1 eV were 0.4 off and the worst 1.4; formation energies were 0.5 eV off for Schottky and Frenkel pairs, nearly all in halides, and a like calculation of neutral oxygen vacancies was 0.8 eV off. All those tests but the oxygen vacancies' had VASP's energies for the supercells, and not our DFT code's. The cells weren't relaxed again in our DFT code, which would usually change the energies only slightly."}, "notes": ["Only the nearest neighbours are listed, so longer bonds may be left out. In such a compound of Bi, HSE06's gap may be too wide as well as too narrow, and the levels' depths err with it. The edges' error also passes into the formation energies of charged states, and of those with a shallow or localised carrier.", "The remaining notes are on the crystal's structure and ground state.", "The gap in r²SCAN is typically 20 to 30% too narrow, by our tests."], "caution": "Some of these results are doubtful; see the notes after them.", "structure": {"cell": {"a": 6.254, "b": 10.869, "c": 18.474, "beta": 88.55}, "sites": [["Ba", "4a", 0, 0.0088, 0], ["Ba", "4a", 0.0223, 0.0145, 0.7442], ["Ba", "4a", 0.0226, 0.3175, 0.8951], ["Ba", "4a", 0.0475, 0.3409, 0.3507], ["Ba", "4a", 0.505, 0.1685, 0.6235], ["Bi", "4a", 0.0241, 0.3473, 0.7042], ["Bi", "4a", 0.4951, 0.1716, 0.0416], ["O", "4a", 0.0899, 0.4811, 0.2439], ["O", "4a", 0.182, 0.2136, 0.4779], ["O", "4a", 0.2532, 0.3829, 0.6112], ["O", "4a", 0.2119, 0.2353, 0.0032], ["O", "4a", 0.2562, 0.2541, 0.7586], ["O", "4a", 0.2699, 0.1843, 0.2745], ["O", "4a", 0.3157, 0.067, 0.1256], ["O", "4a", 0.4463, 0.4184, 0.3729], ["O", "4a", 0.5182, 0.0174, 0.9781], ["O", "4a", 0.4655, 0.3077, 0.132]], "relaxed_in": "r²SCAN", "starting_structure": "a guess, made by putting other elements into another crystal's structure, and relaxing or resizing it with learned potentials"}, "values": {"host_band_gap_eV": 2.79, "stable_charges": [1], "further_charges_may_be_stable": true, "transition_levels": [], "formation_energy_with_fermi_level_at_valence_band_top_eV": {"+1": -1.63}, "formation_energy_with_fermi_level_in_mid_gap_eV": -0.23, "growth_for_these_energies": {"chemical_potentials_from_elements_at_0_K_eV": {"Cl": -2.41, "O": -1.03}, "in_equilibrium_with": ["solid BaO from the Materials Project", "solid Ba₄Bi₂O₉ (structure by analogy)", "solid Ba₂BiO₄ (structure by analogy)", "solid Ba₃BiO₃Cl₃ from the Materials Project"]}}, "ground_state": {"method": "r²SCAN", "program": "our DFT code", "energy_above_hull_meV_per_atom": 5, "magnetic_order": "none"}, "notes_on_the_results": {"notes": ["Charges from +1 to −1 were calculated, in a supercell of 102 atoms whose images lie 10.8 Å apart. There, at one mean-value k-point, away from Γ, VASP relaxed 13 defect structures with PBEsol, and then, with r²SCAN, the best at each charge that the defect held. A relaxation stops, often at its first step in the second functional, once it is predicted to gain under 4 meV more in the first or 8 meV in the second, and that gain is counted. One that runs out of steps may have up to 50 meV left. The size correction (after Kumagai and Oba) uses a static permittivity of 18 to 23 by axis. Of three sites it is on the one that is lowest at a charge of +1, by 2.11 and 2.44 eV in PBEsol. Its other charges were started only there, and on another site its levels may differ. Of the ten sites that O has, only three were calculated.", "Aligned by the mean electrostatic potential, HSE06's valence-band top lies 0.71 eV below r²SCAN's, and its conduction-band bottom 0.28 eV above r²SCAN's, whose gap is 1.80 eV with the supercell's settings. These values leave out spin–orbit coupling, which widens the ground state's gap by 0.02 eV. Unless it is said below, a deep level stays put while those edges move, so its depth changes by that edge's shift.", "The formation energies and levels are from single points in our DFT code with r²SCAN, at the same k-point, on the structures that VASP relaxed: the perfect cell's and the defect's at charges of +1, 0 and −1. The elements' energies are our DFT code's too, as the chemical potentials are. The structures, the spins, the orbitals that decide which states count and the trapped electron's binding are VASP's. So are r²SCAN's own gap and band edges above.", "At a charge of +1, it has 4 Ba at 2.91 to 3.41 Å and 4 O at 3.53 Å, where O had 4 Ba at 2.51 to 2.67 Å and 3 O at 3.34 to 3.40 Å, and lies 0.6 Å off the site. At a charge of −1, it has 5 Ba at 2.97 to 3.54 Å and 3 O at 3.50 to 3.59 Å, where O had 4 Ba at 2.51 to 2.67 Å and 2 O at 3.34 to 3.37 Å, and lies 0.6 Å off the site, and 3 O atoms have moved 0.6 to 0.8 Å off their sites.", "By these energies the crystal can't form from O₂ at 1000 K and 1 bar (−1.10 eV for O), so, of the growths that its competing phases allow, the one that needs the least of that gas is taken, whether or not it is the best. These energies put the crystal 5 meV per atom above its competing phases of other formulas, which is within the functional's error, so it is taken as level with them, which narrows the chemical potentials' range or fixes them.", "These further numbers aren't settled. A state at a charge of 0 isn't counted, since a carrier might trap itself more deeply. If it is counted, then by r²SCAN's own states, at +1, 0 and −1, the metastable (+1/0) lies 0.60 eV below the conduction-band bottom. At a charge of 0 the search for a trapped electron found one that is bound by 0.78 eV, but only 24% of it lies on its leading atom. The distortion that traps the electron costs 0.87 eV, so that its light would peak at 1.14 eV.", "At a charge of −1, but for the move of the conduction-band bottom to HSE06's, electrons are bound hardly more deeply than in the perfect crystal, if at all, and may lie on the host. So that charge isn't counted. Whether a charge more negative than +1 is stable isn't known, since that turns on an energy that this method can't give.", "These numbers aren't settled, and are only for information. With the Fermi level at the valence-band top, the formation energy came out at 2.21 eV at a charge of −1. Counted from the valence-band top, the runs put the level (+1/−1) at 1.92 eV.", "With the Fermi level less than 1.63 eV above the valence-band top its energy is below zero, so it would form until it had pushed the Fermi level back. The supercell's shape and volume were held, and the strain around this Cl reaches its images, so the formation energies may be too high or too low.", "The remaining notes are on the crystal's structure and ground state.", "The crystal's relaxation moved far from the starting structure."]}, "run_times": {"this_property": ["Our DFT code, r²SCAN single point (34 atoms, 16 k-points): 43 s on 4 vCPUs (Intel Xeon).", "Our DFT code, HSE06 single point with band energies (34 atoms, 16 k-points, bands at 1 k-point): 4.3 min on 32 vCPUs (Intel Xeon).", "Our DFT code, r²SCAN single point with band energies (34 atoms, 30 k-points, bands at 4 k-points): 26 s on 16 vCPUs (Intel Xeon).", "Our DFT code, r²SCAN DFPT Γ-point phonons, permittivity and Born charges with their ground state (34 atoms, 30 k-points, further k-points of its own for the field's response): 3.1 min on 16 vCPUs (AMD EPYC).", "pydefect, finite-size charge corrections, 20 runs: 2 to 11 s each on 4 vCPUs, summing to 80 s.", "Our DFT code, r²SCAN single point, 4 runs (102 atoms, 1 k-point): from 57 s to 2.2 min (spin-polarised) on 4 vCPUs (Intel Xeon), summing to 5.2 min.", "Its runs, timed or not, include those on the perfect crystal, and any on an element, but not those behind its hull of competing phases."]}}